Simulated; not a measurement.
{"formula": "La2MnFe2", "space_group": "C2/m", "property": "altermagnetism and spin splitting", "method": {"name": "r²SCAN", "program": "dft", "known_error": "Its classing of a given order agreed with a second analysis for all 137 antiferromagnets in our tests, so it is as sure as the calculated order and structure."}, "notes": ["These values belong to the calculated collinear order, which may well not be the real one, and another order would have others.", "The remaining notes are on the crystal's structure and ground state.", "r²SCAN puts the magnetic metals Cr, Fe and Co too low in energy beside many of their compounds, so one that has been made can seem unstable, most of all where that element is among its competing phases.", "r²SCAN can give a metal moments that are too large, or that the real one lacks, and can choose the wrong order."], "caution": "The crystal's structure or ground state is in some doubt; see the notes after the results.", "values": {"is_altermagnet": false, "largest_spin_moment_within_a_sphere_μB": 3.69}, "structure": {"cell": {"a": 10.197, "b": 4.638, "c": 5.279, "beta": 116.21}, "sites": [["La", "4i", 0.1973, 0, 0.6947], ["Mn", "2a", 0, 0, 0], ["Fe", "4i", 0.4964, 0, 0.2281]], "relaxed_in": "r²SCAN", "starting_structure": "a guess, made by putting other elements into a known structure and scaling its cell"}, "ground_state": {"method": "r²SCAN", "program": "dft", "energy_above_hull_meV_per_atom": 211, "magnetic_order": "antiferromagnetic"}, "notes_on_the_results": {"notes": ["In the calculated order, spins are parallel out to 2.62 Å, and opposed in all of the Fe–Fe pairs at 2.84 Å. The real crystal's pattern can be another.", "It isn't an altermagnet, since a translation takes one spin's atoms to the other's, which makes the two spins' bands the same at every k-point. None of the orders that were searched is one.", "The remaining notes are on the crystal's structure and ground state.", "The crystal's relaxation began in space group Immm with 5 atoms in the primitive cell, and didn't keep that symmetry.", "Against the structure on which the magnetic orders were first compared, the lowest one's relaxation strains the crystal by up to 4.8% and shifts atoms by up to 0.05 Å."]}}